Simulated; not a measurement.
{"formula": "InAs", "space_group": "F-43m", "property": "point defect", "of": {"defect": "Er on In's site"}, "method": {"name": "HSE06 supercell at one k-point, with the atoms relaxed from where r²SCAN+rVV10 left them after a search in PBEsol, and corrected for its size, with r²SCAN+rVV10's changes of energy in a larger supercell of 128 atoms, with the 4f electrons of Er held in the core, as many as Er³⁺ has", "program": "VASP 6.6.1, with our DFT code for the band gap and the permittivities, and pydefect 0.10.1 for the correction", "known_error": "This sort of defect wasn't checked systematically, but donors' levels deeper than 0.1 eV were 0.3 eV from measured ones on average, and anion vacancies' 0.5 eV; any level at which the 4f shell of Er gains or loses an electron is missing, and so is any charge that needs one; those tests had no larger supercell and no relaxation in the hybrid."}, "notes": ["Charges from +2 to −2 were calculated, in a supercell of 54 atoms whose images lie 12.9 Å apart. There, at one mean-value k-point, away from Γ, VASP relaxed 14 defect structures with PBEsol, and then, with r²SCAN+rVV10, the best at each charge that the defect held. A relaxation stops, often at its first step in the second functional, once it is predicted to gain under 4 meV more in the first or 8 meV in the second, and that gain is counted. One that runs out of steps may have up to 50 meV left. The size correction (after Kumagai and Oba) uses a static permittivity of 14.9, from our DFT code's perturbation theory with r²SCAN. That functional gives this crystal a direct gap of only 0.15 eV, so the permittivity is a rough one, from a coarse k-mesh that avoids the points of high symmetry.", "The 4f electrons of Er are held in the core, so any band edge, level or trapping that they would bring is left out.", "An electron that might trap itself beside it wasn't sought. Only the nearest neighbours are listed, so longer bonds may be left out."], "caution": "The crystal's structure or ground state is in some doubt; see the notes after the results.", "structure": {"cell": {"a": 6.082}, "sites": [["In", "4a", 0, 0, 0], ["As", "4c", 0.25, 0.25, 0.25]], "relaxed_in": "r²SCAN+rVV10", "starting_structure": "a measured one from the Crystallography Open Database"}, "values": {"host_band_gap_eV": 0.43, "stable_charges": [0], "transition_levels": []}, "ground_state": {"method": "r²SCAN+rVV10", "program": "our DFT code", "energy_above_hull_meV_per_atom": 0, "magnetic_order": "none"}, "notes_on_the_results": {"notes": ["VASP then relaxed the perfect cell and two of the defect's structures in HSE06, on the same lattice but without dispersion forces. The perfect cell's atoms hardly moved. The valence-band top is the perfect cell's highest level, moved by r²SCAN's step from its k-point to the true top, and the gap of 0.4 eV is HSE06's by our DFT code.", "With r²SCAN+rVV10, VASP also relaxed the states that are stable or nearly so in a larger supercell, of 128 atoms whose images lie 17.2 Å apart, and corrected them likewise. That changed their energies by 0.00 eV at 0. HSE06 wasn't run in that cell, and its energies at those charges are given the same changes.", "The defect is neutral at every Fermi level, with no level found in the gap. No positive state was found to be stable in the gap. No negative state was found to be stable in the gap.", "Counting from the valence-band top, the study from r²SCAN+rVV10's energies, in the same gap, has no level in the gap.", "At a charge of 0, it has 4 As at 2.73 Å, where In had 4 As at 2.63 Å.", "The defect's own relaxation in HSE06 gained 0.07 eV at +2 and 0.01 eV at 0.", "The remaining notes are on the crystal's structure and ground state.", "In r²SCAN+rVV10, a gap as narrow as this crystal's is often half the real one, or less."]}, "run_times": {"this_property": ["Our DFT code, r²SCAN single point, 2 runs (2 atoms): 2 s (6×6×6 k-mesh) and 6 s (9×9×9 k-mesh) on 4 vCPUs (AMD EPYC 9R45).", "Our DFT code, r²SCAN single point with band energies, 4 runs (2 atoms, 7×7×7 k-mesh): from 3 s (bands at 2 k-points) to 5 s (bands at 4 k-points) on 4 vCPUs, summing to 16 s.", "Our DFT code, HSE06 single point with band energies, 2 runs (2 atoms, 7×7×7 k-mesh): 5 s (bands at 1 k-point) and 17 s (bands at 2 k-points) on 16 vCPUs (AMD EPYC).", "Our DFT code, r²SCAN DFPT permittivity and Born charges with their ground state (2 atoms, 5×5×5 k-mesh): 16 s on 4 vCPUs (Intel Xeon Platinum 8488C).", "Our DFT code, r²SCAN DFPT Γ-point phonons with their ground state (2 atoms, 5×5×5 k-mesh): 31 s on 4 vCPUs (Intel Xeon Platinum 8259CL).", "pydefect, finite-size charge corrections, 14 runs: 2 to 3 s each on 4 vCPUs, summing to 29 s.", "Its runs, timed or not, include those on the perfect crystal, and the semilocal search for the defect's structures."]}}